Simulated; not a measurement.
{"formula": "Sc3Zn", "space_group": "Immm", "property": "orbital make-up of the electronic states", "method": {"name": "r²SCAN, with Löwdin's projections of the states", "program": "our DFT code", "known_error": "In our tests on 61 crystals, our DFT code and VASP agreed within 0.05 eV on a centre and 1 point on a share nine times in ten, but another choice of orbitals often changes a share by 10 to 60% of itself, and typically moves a centre by 0.1 eV, or by 0.3 for an early metal's d and 0.7 for a metal's p."}, "notes": ["Our DFT code projects the states on free atoms' orbitals, made orthogonal by Löwdin's method, and our own script averages over energy, so counts and shares are approximate.", "A shell's centre is the mean energy of the middle 80% of its filled states, over all its element's atoms, and its marks are the means around their 10% and 90% points. Its count includes its share of the bonds, so a formally empty shell has one too.", "In our tests against measurement (in arXiv:1505.05245 and arXiv:2007.11150), r²SCAN put the d states of Zn and Cd 1.6 to 3.2 eV too high.", "Energies are from the Fermi level, and states are counted down to −17 eV. A shell may have gaps between its marks, so its centre is a mean and needn't be a level. Weight in a distant band can pull a mark far out, and the centre too.", "Densities of states are of both spins, and are converged to about 5%, except beside narrow peaks and in dips. Those at the Fermi level are averaged over about 0.1 eV, so beside a steep edge they take in its tail.", "The rest of the states lies in shells that aren't named, such as most elements' outer s, or in no orbital, as between the atoms. Most metals' empty p shells aren't projected on, so their neighbours' counts and shares take in part of that weight.", "The d shell of Sc is wide enough to take in part of the neighbours' states, so its weight in the filled states and at the Fermi level can be too high."], "values": {"filled_shells": {"Sc 3d": {"electrons_per_atom": 2.0, "centre_eV": -0.96, "lower_mark_eV": -2.9, "upper_mark_eV": -0.2}, "Zn 3d": {"electrons_per_atom": 9.9, "centre_eV": -7.08, "lower_mark_eV": -7.2, "upper_mark_eV": -7.0}}, "states_at_the_fermi_level_per_eV_per_atom": 0.76, "mean_states_per_eV_per_atom_in_ranges_from_the_fermi_level": {"−1.5 to 0 eV": 0.99, "−0.3 to 0 eV": 1.11, "0 to 0.3 eV": 0.86, "0 to 1.5 eV": 1.03}, "shares_at_the_fermi_level_percent": {"Sc 3d": 83, "Zn 3d": 1, "the rest": 17}, "states_at_the_fermi_level_per_eV_per_atom_of_its_element": {"Sc 3d": 0.84, "Zn 3d": 0.016}}, "structure": {"cell": {"a": 3.46, "b": 4.81, "c": 10.354}, "sites": [["Sc", "2a", 0, 0, 0], ["Sc", "4j", 0.5, 0, 0.2836], ["Zn", "2c", 0.5, 0.5, 0]], "relaxed_in": "r²SCAN", "starting_structure": "a calculated one from the Alexandria database"}, "ground_state": {"method": "r²SCAN", "program": "our DFT code", "energy_above_hull_meV_per_atom": 46, "magnetic_order": "none"}, "notes_on_the_results": {"notes": ["Within 1.5 eV of the Fermi level the density of states, per eV and atom and averaged over about 0.1 eV, is highest (1.70) at the upper end of that range. Within 1.5 eV of the Fermi level it is lowest (0.50) at the lower end of that range."]}, "run_times": {"this_property": ["Our DFT code, r²SCAN single point with density of states (4 atoms, 11×11×11 k-mesh, 20×20×20 k-mesh for the density of states): 18 s on 16 vCPUs (AMD EPYC)."]}}